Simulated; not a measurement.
{"formula": "Sr2Y2Bi2P", "space_group": "I4/mmm", "property": "orbital make-up of the electronic states", "method": {"name": "r²SCAN+rVV10, with Löwdin's projections of the states", "program": "our DFT code", "known_error": "In our tests on 61 crystals, our DFT code and VASP agreed within 0.05 eV on a centre and 1 point on a share nine times in ten, but another choice of orbitals often changes a share by 10 to 60% of itself, and typically moves a centre by 0.1 eV, or by 0.3 for an early metal's d and 0.7 for a metal's p."}, "notes": ["Our DFT code projects the states on free atoms' orbitals, made orthogonal by Löwdin's method, and our own script averages over energy, so counts and shares are approximate.", "A shell's centre is the mean energy of the middle 80% of its filled states, over all its element's atoms, and its marks are the means around their 10% and 90% points. Its count includes its share of the bonds, so a formally empty shell has one too.", "Energies are from the Fermi level, and states are counted down to −17 eV. A shell may have gaps between its marks, so its centre is a mean and needn't be a level. Weight in a distant band can pull a mark far out, and the centre too.", "Densities of states are of both spins, and are converged to about 5%, except beside narrow peaks and in dips. Those at the Fermi level are averaged over about 0.1 eV, so beside a steep edge they take in its tail.", "The rest of the states lies in shells that aren't named, such as most elements' outer s, or in no orbital, as between the atoms. Most metals' empty p shells aren't projected on, so their neighbours' counts and shares take in part of that weight.", "The empty d shell of Sr is projected on for the shares, and not for the counts.", "The d shells of Sr and Y are wide enough to take in part of the neighbours' states, so their weight in the filled states and at the Fermi level can be too high.", "These states are calculated without spin–orbit coupling, which would split Bi 6p."], "values": {"filled_shells": {"Y 4d": {"electrons_per_atom": 2.1, "centre_eV": null, "lower_mark_eV": null, "upper_mark_eV": -0.5}, "Bi 6s": {"electrons_per_atom": 1.8, "centre_eV": -11.29, "lower_mark_eV": -11.5, "upper_mark_eV": -10.9}, "Bi 6p": {"electrons_per_atom": 4.4, "centre_eV": -2.78, "lower_mark_eV": -4.0, "upper_mark_eV": -1.9}, "P 3p": {"electrons_per_atom": 4.1, "centre_eV": -3.72, "lower_mark_eV": -4.8, "upper_mark_eV": -2.4}}, "states_at_the_fermi_level_per_eV_per_atom": 0.61, "mean_states_per_eV_per_atom_in_ranges_from_the_fermi_level": {"−1.5 to 0 eV": 0.12, "−0.3 to 0 eV": 0.31, "0 to 0.3 eV": 0.86, "0 to 1.5 eV": 0.94}, "shares_at_the_fermi_level_percent": {"Y 4d": 56, "Sr 4d": 28, "Bi 6p": 3, "P 3p": 2, "Bi 6s": 1, "the rest": 10}, "states_at_the_fermi_level_per_eV_per_atom_of_its_element": {"Sr 4d": 0.59, "Y 4d": 1.21, "Bi 6s": 0.025, "Bi 6p": 0.063, "P 3p": 0.081}}, "structure": {"cell": {"a": 5.236, "c": 17.136}, "sites": [["Sr", "4e", 0, 0, 0.1737], ["Y", "4c", 0, 0.5, 0], ["Bi", "4e", 0, 0, 0.3717], ["P", "2a", 0, 0, 0]], "relaxed_in": "r²SCAN+rVV10", "starting_structure": "a calculated one from the Alexandria database"}, "ground_state": {"method": "r²SCAN+rVV10", "program": "our DFT code", "energy_above_hull_meV_per_atom": 110, "magnetic_order": "none"}, "notes_on_the_results": {"notes": ["Part of Y 4d lies far down, among the s bands, which pull its lower mark down to −8.8 eV, and can pull its centre too, which comes out at −3.22 eV, so neither is given as a value.", "Within 1.5 eV of the Fermi level the density of states, per eV and atom and averaged over about 0.1 eV, is highest (1.31) at +0.40 eV. Within 1.5 eV of the Fermi level it is lowest (0.015) at −1.00 eV."]}, "run_times": {"this_property": ["Our DFT code, r²SCAN+rVV10 single point with density of states, 2 runs (7 atoms, 7×7×7 k-mesh, 13×13×13 k-mesh for the density of states): 18 to 23 s each on 16 vCPUs (AMD EPYC).", "Of these, the runs added for the analysis of the shells (methods run: r²SCAN+rVV10) used 6.1 vCPU-minutes.", "Of these, the runs added for the analysis of the Fermi level (methods run: r²SCAN+rVV10) used 4.8 vCPU-minutes.", "A calculation may also rest on runs that weren't added for it."]}}